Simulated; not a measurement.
{"formula": "KLiMnO2", "space_group": "C2/m", "property": "band gap and magnetic moments under pressure", "method": {"name": "r²SCAN+U (U = 1.7 eV on Mn), from cells of slightly less and more volume with the shape and atoms relaxed, at 0 K", "program": "dft", "known_error": "In our tests of r²SCAN on nine mostly stiff crystals without moments, the gap's dE/d ln V was on average 1.0 eV from the measured one and its dE/dP 7 meV per GPa, though a soft crystal's error per GPa can be many times that, and those tests say nothing of a magnet's slopes."}, "notes": ["The remaining notes are on the crystal's structure and ground state.", "In our tests on oxides of divalent Mn or Ni, the gap in r²SCAN with a U was mostly too narrow, by up to 1.8 eV.", "r²SCAN+U can choose the wrong magnetic order, or give one to a crystal that really has none."], "caution": "The crystal's structure or ground state is in some doubt; see the notes after the results.", "structure": {"cell": {"a": 11.075, "b": 3.377, "c": 8.339, "beta": 120.73}, "sites": [["K", "4i", 0.1586, 0, 0.1313], ["Li", "4i", 0.3375, 0, 0.5547], ["Mn", "4i", 0.0447, 0, 0.6832], ["O", "4i", 0.1626, 0, 0.5586], ["O", "4i", 0.4685, 0, 0.1935]], "relaxed_in": "r²SCAN+U (U = 1.7 eV on Mn)", "starting_structure": "a calculated one from the Materials Project"}, "values": {"gap_slope_with_pressure_meV_per_GPa": 53.2, "gap_slope_with_log_volume_eV": -3.15, "least_direct_gap_slope_with_log_volume_eV": -3.15, "log_moment_slope_with_log_volume": 0.09, "hydrostatic_bulk_modulus_GPa": 59.2}, "ground_state": {"method": "r²SCAN+U", "program": "dft", "energy_above_hull_meV_per_atom": 0, "band_gap_eV": 2.46, "magnetic_order": "antiferromagnetic"}, "notes_on_the_results": {"notes": ["With 2% less and more volume (steps of 0.02 in ln V), and the shape and atoms relaxed, in the same magnetic order, the pressure changes by +1.24 and −1.13 GPa, which is a bulk modulus of 59.2 GPa. Each 1% of volume changes a by 0.23%, b by 0.32% and c by 0.32%, and the angles too.", "The r²SCAN+U gap changes by +63 meV when squeezed and by −63 meV when stretched, so dE/d ln V is −3.15 eV and dE/dP is 53.2 meV per GPa.", "The gap stays direct, so the least direct gap has nearly the same slope.", "The integral of the spin density's size, which is 0.95 μB per atom, changes by −0.18% when squeezed and by +0.17% when stretched, so d ln m/d ln V is 0.09.", "The remaining notes are on the crystal's structure and ground state.", "Learned potentials relaxed some other structures of this formula and put them higher, and DFT didn't calculate them, so one may still be lower."]}, "run_times": {"this_property": ["r²SCAN+U relaxation in a fixed cell, 9 runs (20 atoms, 168 k-points, spin-polarised): from 27 s (1 step) to 72 s (4 steps) on 16 vCPUs (AMD EPYC), summing to 7.1 min.", "r²SCAN+U single point with band energies, 3 runs (20 atoms, 168 k-points, bands at 68 k-points, spin-polarised): 29 to 32 s each on 16 vCPUs (AMD EPYC), summing to 93 s.", "Together these used 2.3 vCPU-hours."]}}